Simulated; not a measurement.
{"formula": "Mn3O4", "space_group": "I4_1/amd", "property": "relaxed structure and ground state", "method": {"name": "optB86b-vdW", "program": "VASP 6.6.1", "in_general": "The crystal is relaxed with density functional theory in VASP, a plane-wave PAW code, using optB86b-vdW, a nonlocal van der Waals functional, with spin. DFT starts from a learned potential's guess (PET-MAD or PET-OMat) where that lies near the starting structure, and from the starting structure too where the guess goes far. A few collinear magnetic orders are tried wherever a moment survives, and the relaxation keeps the starting symmetry unless such an order lowers it. All this is at 0 K, for perfectly ordered crystals, without zero-point energy, spin–orbit coupling or a Hubbard U. VASP gives the energies, forces and stresses, and our own optimiser moves the atoms and the cell, with the stress corrected for the finite cutoff.", "caveats": ["This functional's exchange is a GGA's, which makes a magnetic insulator's gap far too narrow, or closes it. In our test rev-vdW-DF2 gave NiCl₂ 1.0 eV, where HSE06 gave 4.2."]}, "notes": ["This functional's exchange is a GGA's, which makes a magnetic insulator's gap far too narrow, or closes it. In our test rev-vdW-DF2 gave NiCl₂ 1.0 eV, where HSE06 gave 4.2."], "structure": {"origin_choice": 2, "cell": {"a": 5.73, "c": 9.374}, "sites": [["Mn", "4a", 0, 0.75, 0.125], ["Mn", "8d", 0, 0, 0.5], ["O", "16h", 0, 0.0247, 0.2563]], "relaxed_in": "optB86b-vdW", "starting_structure": "a measured one from the Crystallography Open Database", "before_relaxation": {"space_group": "I4_1/amd", "origin_choice": 2, "cell": {"a": 5.769, "c": 9.46}, "sites": [["Mn", "4a", 0, 0.75, 0.125], ["Mn", "8d", 0, 0, 0.5], ["O", "16h", 0, 0.0277, 0.2592]]}}, "values": {"volume_Å3_per_atom": 10.99, "density_g_per_cm3": 4.94, "formation_energy_eV_per_atom": -1.762, "band_gap_eV": 0.74, "least_direct_gap_eV": 0.76, "magnetic_order": "antiferromagnetic", "net_spin_moment_μB_per_formula_unit": 0.0, "largest_atomic_spin_moment_μB": 3.7}, "measured": ["Measured at 295 K: a = 5.769 Å and c = 9.460 Å (Baron et al., American Mineralogist 83, 786, 1998; COD 9001963). The relaxed volume is 2.2% smaller. In the measured cell, the relaxed fractional coordinates put every atom within 0.04 Å of its measured place."], "notes_on_the_results": {"notes": ["Relaxed Mn₃O₄: space group I4_1/amd, 14 atoms in the primitive cell, 10.99 Å³ per atom, 4.94 g/cm³", "Neighbours: Mn1 has 4 O at 2.00 Å [MnO₄ tetrahedron, angles 104 to 112°]. Mn2 has 6 O (4 at 1.93 and 2 at 2.29 Å) [MnO₆ octahedron, uneven bonds, angles 84 to 96°]. O has 4 Mn (2 at 1.93, 1 at 2.00 and 1 at 2.29 Å). The shortest Mn–Mn distance is 2.86 Å.", "Formation energy: −1.762 eV per atom, from antiferromagnetic γ-Mn (space group I4/mmm, not its usual form) and O₂ molecules.", "Magnetism: antiferromagnetic, with no net moment. Spins are opposed in all of the Mn2–Mn2 pairs at 2.86 Å and in half at 3.10 Å. The spins form (110) layers 1.0 Å apart, two up and two down. The moments within atomic spheres, whose radii are about 0.4 of each atom's shortest bond and so grow with it, are Mn1 ±3.70, Mn2 ±3.06, O ±0.04 μB.", "This is the lowest state found from 15 collinear starts. On the structure relaxed from parallel spins, rougher runs with fewer k-points give the states these energies in meV per Mn, by the share of pairs that are opposed: this order (all of Mn2–Mn2 at 2.90 Å, half of Mn1–Mn2 at 3.45 Å and all of Mn1–Mn1 at 3.74 Å), −147; half of Mn2–Mn2 at 2.90 Å, 3/4 of Mn1–Mn2 at 3.45 Å and none of Mn1–Mn1 at 3.74 Å, −142; all of Mn2–Mn2 at 2.90 Å, half of Mn1–Mn2 at 3.45 Å and half of Mn1–Mn1 at 3.74 Å, −142; parallel, 0. With each relaxed and with the full k-points, this state lies 161 meV per Mn below parallel spins. The list leaves out further states, from −137 up. In the list, the state at 0 is a metal.", "This order strains the crystal by up to 0.8% and shifts atoms by up to 0.05 Å, which is averaged out in the structure above. Before that averaging, Mn2 has 6 O (4 at 1.90 to 1.95 and 2 at 2.28 to 2.30 Å).", "Band gap (optB86b-vdW): 0.74 eV, indirect, from a point near k = (0.32, 0.32, 0) to a point near k = (0.5, 0.5, 0.33). The least direct gap is 0.76 eV, at a point near k = (0.5, 0.5, 0.33). Here k is in the reciprocal axes of the conventional cell."]}, "run_times": {"this_calculation": ["VASP, optB86b-vdW single point, 17 runs (14 atoms, spin-polarised): from 55 s (3×3×3 k-mesh, light settings) to 4.8 min (5×5×5 k-mesh, light settings) on 16 vCPUs, summing to 49 min.", "VASP, optB86b-vdW single point, 5 runs (28 atoms, 64 k-points, spin-polarised, light settings): 5.3 to 8.0 min each on 32 vCPUs, summing to 34 min.", "The learned potential PET-OMat, finite-difference Hessian to precondition DFT's relaxation, 4 runs (14 atoms): 10 to 12 s each on 4 vCPUs, summing to 44 s.", "VASP, optB86b-vdW relaxation, 4 runs (14 atoms, spin-polarised): from 8.9 min (75 k-points, 4 steps) to 12 min (75 k-points, 5 steps) on 16 vCPUs, summing to 41 min.", "VASP, optB86b-vdW single point with band energies (14 atoms, 128 k-points, bands at 303 k-points, spin-polarised): 23 min on 16 vCPUs (Intel Xeon).", "Together these used 49 vCPU-hours."]}}